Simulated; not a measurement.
{"material": "amorphous Ga₀.₉Zr₀.₁O₁.₅₅ on 4H-SiC", "family": "amorphous insulators on GaN and silicon carbide", "design": {"channel": "4H-SiC", "host": "Ga", "guest": "Zr", "share": 0.1, "nitrogen": 0}, "what": "one periodic stack of amorphous Ga₀.₉Zr₀.₁O₁.₅₅ and 4H-SiC(0001), with two interfaces", "formula": "Ga40Zr4C120H24O80Si120", "method": "Quenched from the melt with the learned potential PET-MAD, and partly relaxed in r²SCAN with the channel's inner planes held. The barriers use this stack's line-up, HSE06 edges for the channel, and dielectric-dependent PBE0 edges for the vibrating glass. The channel is two mirrored halves, whose backs are capped with hydrogen and face each other across a gap.", "check_against_measurements": {"summary": "Barriers for holes were compared with 18 photoemission values from three groups, mostly of simple oxides on GaN. A change of insulator within one group's values was 0.63 eV off, against 1.03 eV for predicting no change, but among the metal oxides alone it was hardly better than predicting no change. Barriers for electrons failed the same check (1.6 eV off, no better than no change), and oxynitrides, the interface's own dipole and the other properties are unchecked.", "properties": {"barrier for holes": {"bar": "missed, with an error in a change of 0.63 eV, where 0.5 was allowed and predicting no change gives 1.03", "least_change_taken_as_resolved": "0.65 eV"}}, "failed": {"barrier for electrons": "an error in a change of 1.63 eV, against a bar of 0.50 and 1.60 for predicting no change"}}, "known_limit": "Against 12 measured cases on GaN and SiC, ten of this method's conduction edges were within about 0.8 eV, as often high as low. MgO's was about 3 eV too low, and that of an oxide of Al and Ti 1.5 eV too high. So a change in the barrier for electrons between insulators was no better than predicting none.", "caveats": ["By our own rule, a cell is partly crystallised if its cations' strongest Bragg peak is over half a perfect crystal's. Glassy ones have 0.15 to 0.4 of it, and some lie between.", "The hybrid's gaps of these glasses can miss those of real films by about 2 eV either way. Silica's is 9.9 eV against a measured 8.9 (Afanas'ev and Stesmans, 2000), and MgO's barriers on GaN are 2.3 eV for holes and 0.1 for electrons, against a measured 1.2 and 2.8 (Supardan and colleagues, 2019)."], "quench_ps": 13.8, "partly_crystallised": false, "strongest_bragg_peak_of_the_cations": 0.264, "barriers_ev": {"electrons": -0.884, "holes": 2.671}, "r2scan_gap_at_one_k_point_ev": 1.775, "largest_force_left_ev_angstrom": 0.725, "structure_from_learned_potential": {"lattice_angstrom": [[9.228, 5.328, 0.0], [-9.228, 5.328, 0.0], [0.0, 0.0, 47.167]], "sites_fractional": [["Si", 0.9972, 0.498, 0.5804], ["Si", 0.1641, 0.8357, 0.5827], ["Si", 0.9939, 0.9975, 0.5809], ["Si", 0.1657, 0.3318, 0.5813], ["Si", 0.3293, 0.6672, 0.5805], ["Si", 0.3285, 0.1647, 0.5814], ["Si", 0.5017, 0.5054, 0.5827], ["Si", 0.6618, 0.8367, 0.5807], ["Si", 0.494, 0.0001, 0.5809], ["Si", 0.6638, 0.3329, 0.5815], ["Si", 0.8314, 0.6667, 0.5818], ["Si", 0.8299, 0.1639, 0.5808], ["C", 0.1625, 0.667, 0.5681], ["C", 0.3298, 0.0006, 0.5675], ["C", 0.163, 0.1656, 0.568], ["C", 0.3314, 0.4997, 0.5684], ["C", 0.495, 0.8334, 0.5674], ["C", 0.497, 0.3341, 0.569], ["C", 0.666, 0.6702, 0.568], ["C", 0.83, 0.9994, 0.5673], ["C", 0.6639, 0.1656, 0.5678], ["C", 0.8315, 0.4994, 0.5679], ["C", 0.9977, 0.8331, 0.5682], ["C", 0.9987, 0.3315, 0.5677], ["Si", 0.1657, 0.667, 0.5279], ["Si", 0.3326, 0.0001, 0.5278], ["Si", 0.1661, 0.1665, 0.5278], ["Si", 0.3331, 0.4998, 0.528], ["Si", 0.499, 0.8332, 0.5276], ["Si", 0.4995, 0.3335, 0.5284], ["Si", 0.6666, 0.6673, 0.528], ["Si", 0.8327, 0.9997, 0.5275], ["Si", 0.666, 0.1665, 0.5278], ["Si", 0.8331, 0.5, 0.5279], ["Si", 0.9997, 0.8332, 0.5281], ["Si", 0.9999, 0.3329, 0.5276], ["C", 0.1667, 0.5, 0.5144], ["C", 0.3333, 0.8333, 0.5144], ["C", 0.1667, 1.0, 0.5144], ["C", 0.3333, 0.3333, 0.5144], ["C", 0.5, 0.6667, 0.5144], ["C", 0.5, 0.1667, 0.5144], ["C", 0.6667, 0.5, 0.5144], ["C", 0.8333, 0.8333, 0.5144], ["C", 0.6667, 1.0, 0.5144], ["C", 0.8333, 0.3333, 0.5144], ["C", 0.0, 0.6667, 0.5144], ["C", 0.0, 0.1667, 0.5144], ["Si", 0.1667, 0.5, 0.4742], ["Si", 0.3333, 0.8333, 0.4742], ["Si", 0.1667, 1.0, 0.4742], ["Si", 0.3333, 0.3333, 0.4742], ["Si", 0.5, 0.6667, 0.4742], ["Si", 0.5, 0.1667, 0.4742], ["Si", 0.6667, 0.5, 0.4742], ["Si", 0.8333, 0.8333, 0.4742], ["Si", 0.6667, 1.0, 0.4742], ["Si", 0.8333, 0.3333, 0.4742], ["Si", 0.0, 0.6667, 0.4742], ["Si", 0.0, 0.1667, 0.4742], ["C", 0.1667, 0.6667, 0.4609], ["C", 0.3333, 0.0, 0.4609], ["C", 0.1667, 0.1667, 0.4609], ["C", 0.3333, 0.5, 0.4609], ["C", 0.5, 0.8333, 0.4609], ["C", 0.5, 0.3333, 0.4609], ["C", 0.6667, 0.6667, 0.4609], ["C", 0.8333, 0.0, 0.4609], ["C", 0.6667, 0.1667, 0.4609], ["C", 0.8333, 0.5, 0.4609], ["C", 0.0, 0.8333, 0.4609], ["C", 0.0, 0.3333, 0.4609], ["Si", 0.1667, 0.6667, 0.4208], ["Si", 0.3333, 0.0, 0.4208], ["Si", 0.1667, 0.1667, 0.4208], ["Si", 0.3333, 0.5, 0.4208], ["Si", 0.5, 0.8333, 0.4208], ["Si", 0.5, 0.3333, 0.4208], ["Si", 0.6667, 0.6667, 0.4208], ["Si", 0.8333, 0.0, 0.4208], ["Si", 0.6667, 0.1667, 0.4208], ["Si", 0.8333, 0.5, 0.4208], ["Si", 0.0, 0.8333, 0.4208], ["Si", 0.0, 0.3333, 0.4208], ["C", 1.0, 0.5, 0.4076], ["C", 0.1667, 0.8333, 0.4076], ["C", 0.0, 0.0, 0.4076], ["C", 0.1667, 0.3333, 0.4076], ["C", 0.3333, 0.6667, 0.4076], ["C", 0.3333, 0.1667, 0.4076], ["C", 0.5, 0.5, 0.4076], ["C", 0.6667, 0.8333, 0.4076], ["C", 0.5, 1.0, 0.4076], ["C", 0.6667, 0.3333, 0.4076], ["C", 0.8333, 0.6667, 0.4076], ["C", 0.8333, 0.1667, 0.4076], ["Si", 1.0, 0.5, 0.3675], ["Si", 0.1667, 0.8333, 0.3675], ["Si", 0.0, 0.0, 0.3675], ["Si", 0.1667, 0.3333, 0.3675], ["Si", 0.3333, 0.6667, 0.3675], ["Si", 0.3333, 0.1667, 0.3675], ["Si", 0.5, 0.5, 0.3675], ["Si", 0.6667, 0.8333, 0.3675], ["Si", 0.5, 1.0, 0.3675], ["Si", 0.6667, 0.3333, 0.3675], ["Si", 0.8333, 0.6667, 0.3675], ["Si", 0.8333, 0.1667, 0.3675], ["C", 0.1667, 0.6667, 0.3541], ["C", 0.3333, 0.0, 0.3541], ["C", 0.1667, 0.1667, 0.3541], ["C", 0.3333, 0.5, 0.3541], ["C", 0.5, 0.8333, 0.3541], ["C", 0.5, 0.3333, 0.3541], ["C", 0.6667, 0.6667, 0.3541], ["C", 0.8333, 0.0, 0.3541], ["C", 0.6667, 0.1667, 0.3541], ["C", 0.8333, 0.5, 0.3541], ["C", 0.0, 0.8333, 0.3541], ["C", 0.0, 0.3333, 0.3541], ["H", 0.1667, 0.6667, 0.3314], ["H", 0.3333, 0.0, 0.3314], ["H", 0.1667, 0.1667, 0.3314], ["H", 0.3333, 0.5, 0.3314], ["H", 0.5, 0.8333, 0.3314], ["H", 0.5, 0.3333, 0.3314], ["H", 0.6667, 0.6667, 0.3314], ["H", 0.8333, 0.0, 0.3314], ["H", 0.6667, 0.1667, 0.3314], ["H", 0.8333, 0.5, 0.3314], ["H", 0.0, 0.8333, 0.3314], ["H", 0.0, 0.3333, 0.3314], ["Si", 0.0033, 0.501, 0.0009], ["Si", 0.1741, 0.8374, 0.9988], ["Si", 0.0036, 0.0015, 0.9992], ["Si", 0.1638, 0.3338, 0.9987], ["Si", 0.3387, 0.6726, 0.9991], ["Si", 0.3375, 0.1708, 0.9986], ["Si", 0.5017, 0.4997, 0.9999], ["Si", 0.674, 0.8361, 0.0005], ["Si", 0.5037, 0.0051, 1.0], ["Si", 0.67, 0.3412, 0.0001], ["Si", 0.8369, 0.6684, 0.004], ["Si", 0.832, 0.1722, 0.9985], ["C", 0.1714, 0.6691, 0.0128], ["C", 0.3369, 0.0042, 0.0131], ["C", 0.1693, 0.1691, 0.0122], ["C", 0.3347, 0.5024, 0.0119], ["C", 0.5054, 0.8372, 0.0129], ["C", 0.5022, 0.3362, 0.0134], ["C", 0.6669, 0.6674, 0.0144], ["C", 0.8366, 0.0052, 0.0124], ["C", 0.6678, 0.1721, 0.013], ["C", 0.8369, 0.5013, 0.0147], ["C", 0.0059, 0.8369, 0.0137], ["C", 0.9996, 0.3334, 0.0136], ["Si", 0.1678, 0.6672, 0.053], ["Si", 0.3337, 0.0009, 0.053], ["Si", 0.167, 0.167, 0.0526], ["Si", 0.3332, 0.5004, 0.0527], ["Si", 0.5008, 0.8339, 0.0531], ["Si", 0.5002, 0.3336, 0.0533], ["Si", 0.6659, 0.6666, 0.0539], ["Si", 0.834, 0.0013, 0.0529], ["Si", 0.6668, 0.1677, 0.0531], ["Si", 0.8338, 0.4995, 0.0541], ["Si", 0.002, 0.8347, 0.0535], ["Si", 0.9997, 0.3328, 0.0532], ["C", 0.1667, 0.5, 0.0666], ["C", 0.3333, 0.8333, 0.0666], ["C", 0.1667, 1.0, 0.0666], ["C", 0.3333, 0.3333, 0.0666], ["C", 0.5, 0.6667, 0.0666], ["C", 0.5, 0.1667, 0.0666], ["C", 0.6667, 0.5, 0.0666], ["C", 0.8333, 0.8333, 0.0666], ["C", 0.6667, 1.0, 0.0666], ["C", 0.8333, 0.3333, 0.0666], ["C", 0.0, 0.6667, 0.0666], ["C", 0.0, 0.1667, 0.0666], ["Si", 0.1667, 0.5, 0.1068], ["Si", 0.3333, 0.8333, 0.1068], ["Si", 0.1667, 1.0, 0.1068], ["Si", 0.3333, 0.3333, 0.1068], ["Si", 0.5, 0.6667, 0.1068], ["Si", 0.5, 0.1667, 0.1068], ["Si", 0.6667, 0.5, 0.1068], ["Si", 0.8333, 0.8333, 0.1068], ["Si", 0.6667, 1.0, 0.1068], ["Si", 0.8333, 0.3333, 0.1068], ["Si", 0.0, 0.6667, 0.1068], ["Si", 0.0, 0.1667, 0.1068], ["C", 0.1667, 0.6667, 0.1201], ["C", 0.3333, 0.0, 0.1201], ["C", 0.1667, 0.1667, 0.1201], ["C", 0.3333, 0.5, 0.1201], ["C", 0.5, 0.8333, 0.1201], ["C", 0.5, 0.3333, 0.1201], ["C", 0.6667, 0.6667, 0.1201], ["C", 0.8333, 0.0, 0.1201], ["C", 0.6667, 0.1667, 0.1201], ["C", 0.8333, 0.5, 0.1201], ["C", 0.0, 0.8333, 0.1201], ["C", 0.0, 0.3333, 0.1201], ["Si", 0.1667, 0.6667, 0.1602], ["Si", 0.3333, 0.0, 0.1602], ["Si", 0.1667, 0.1667, 0.1602], ["Si", 0.3333, 0.5, 0.1602], ["Si", 0.5, 0.8333, 0.1602], ["Si", 0.5, 0.3333, 0.1602], ["Si", 0.6667, 0.6667, 0.1602], ["Si", 0.8333, 0.0, 0.1602], ["Si", 0.6667, 0.1667, 0.1602], ["Si", 0.8333, 0.5, 0.1602], ["Si", 0.0, 0.8333, 0.1602], ["Si", 0.0, 0.3333, 0.1602], ["C", 1.0, 0.5, 0.1734], ["C", 0.1667, 0.8333, 0.1734], ["C", 0.0, 0.0, 0.1734], ["C", 0.1667, 0.3333, 0.1734], ["C", 0.3333, 0.6667, 0.1734], ["C", 0.3333, 0.1667, 0.1734], ["C", 0.5, 0.5, 0.1734], ["C", 0.6667, 0.8333, 0.1734], ["C", 0.5, 1.0, 0.1734], ["C", 0.6667, 0.3333, 0.1734], ["C", 0.8333, 0.6667, 0.1734], ["C", 0.8333, 0.1667, 0.1734], ["Si", 1.0, 0.5, 0.2135], ["Si", 0.1667, 0.8333, 0.2135], ["Si", 0.0, 0.0, 0.2135], ["Si", 0.1667, 0.3333, 0.2135], ["Si", 0.3333, 0.6667, 0.2135], ["Si", 0.3333, 0.1667, 0.2135], ["Si", 0.5, 0.5, 0.2135], ["Si", 0.6667, 0.8333, 0.2135], ["Si", 0.5, 1.0, 0.2135], ["Si", 0.6667, 0.3333, 0.2135], ["Si", 0.8333, 0.6667, 0.2135], ["Si", 0.8333, 0.1667, 0.2135], ["C", 0.1667, 0.6667, 0.2269], ["C", 0.3333, 0.0, 0.2269], ["C", 0.1667, 0.1667, 0.2269], ["C", 0.3333, 0.5, 0.2269], ["C", 0.5, 0.8333, 0.2269], ["C", 0.5, 0.3333, 0.2269], ["C", 0.6667, 0.6667, 0.2269], ["C", 0.8333, 0.0, 0.2269], ["C", 0.6667, 0.1667, 0.2269], ["C", 0.8333, 0.5, 0.2269], ["C", 0.0, 0.8333, 0.2269], ["C", 0.0, 0.3333, 0.2269], ["H", 0.1667, 0.6667, 0.2496], ["H", 0.3333, 0.0, 0.2496], ["H", 0.1667, 0.1667, 0.2496], ["H", 0.3333, 0.5, 0.2496], ["H", 0.5, 0.8333, 0.2496], ["H", 0.5, 0.3333, 0.2496], ["H", 0.6667, 0.6667, 0.2496], ["H", 0.8333, 0.0, 0.2496], ["H", 0.6667, 0.1667, 0.2496], ["H", 0.8333, 0.5, 0.2496], ["H", 0.0, 0.8333, 0.2496], ["H", 0.0, 0.3333, 0.2496], ["O", 0.4565, 0.7109, 0.6635], ["O", 0.8863, 0.6754, 0.9221], ["O", 0.3661, 0.9008, 0.6657], ["Ga", 0.8112, 0.4576, 0.7855], ["O", 0.7696, 0.7981, 0.7803], ["Ga", 0.1794, 0.8073, 0.7363], ["O", 0.3853, 0.3561, 0.9081], ["O", 0.6726, 0.3323, 0.6159], ["O", 0.3093, 0.9905, 0.7243], ["O", 0.2557, 0.7163, 0.7656], ["Ga", 0.1421, 0.1461, 0.6373], ["O", 0.9026, 0.0264, 0.7297], ["O", 0.9951, 0.9862, 0.9649], ["O", 0.0843, 0.1907, 0.9065], ["O", 0.9782, 0.1236, 0.6602], ["Ga", 0.0417, 0.2171, 0.7468], ["O", 0.8794, 0.0292, 0.8577], ["O", 0.1699, 0.3323, 0.6177], ["O", 0.3625, 0.6932, 0.9636], ["O", 0.9769, 0.6916, 0.8707], ["O", 0.7023, 0.725, 0.7223], ["O", 0.7297, 0.6654, 0.8571], ["O", 0.8298, 0.6622, 0.616], ["Ga", 0.3651, 0.449, 0.7344], ["O", 0.8196, 0.1835, 0.9639], ["O", 0.8091, 0.1676, 0.826], ["O", 0.4987, 0.968, 0.9135], ["Ga", 0.565, 0.6723, 0.8473], ["Ga", 0.6812, 0.2363, 0.8262], ["Ga", 0.8684, 0.8226, 0.9467], ["Ga", 0.3581, 0.516, 0.9005], ["Ga", 0.1746, 0.5044, 0.6329], ["O", 0.3056, 0.1493, 0.6163], ["Ga", 0.3085, 0.6813, 0.6896], ["O", 0.5738, 0.2373, 0.9182], ["Ga", 0.8139, 0.6441, 0.7351], ["O", 0.4672, 0.6158, 0.7609], ["O", 0.5906, 0.1168, 0.8572], ["Ga", 0.9007, 0.0609, 0.8962], ["Ga", 0.239, 0.2065, 0.8851], ["O", 0.92, 0.4548, 0.9156], ["O", 0.9988, 0.7874, 0.7492], ["O", 0.671, 0.2453, 0.7866], ["O", 0.1397, 0.6631, 0.7105], ["Zr", 0.5455, 0.0379, 0.6964], ["Ga", 0.6947, 0.0124, 0.8506], ["Ga", 0.4954, 0.864, 0.6401], ["Ga", 0.8466, 0.5126, 0.947], ["Ga", 0.1418, 0.5122, 0.7761], ["O", 0.4506, 0.8346, 0.716], ["Ga", 0.4419, 0.7752, 0.7529], ["O", 0.6841, 0.1503, 0.7268], ["O", 0.9846, 0.0058, 0.6157], ["O", 0.7048, 0.5283, 0.7669], ["Ga", 0.9622, 0.8428, 0.7862], ["O", 0.22, 0.0796, 0.6664], ["O", 0.2016, 0.3936, 0.757], ["Ga", 0.301, 0.434, 0.8306], ["O", 0.9986, 0.4775, 0.6158], ["O", 0.4513, 0.3435, 0.7243], ["O", 0.2263, 0.7744, 0.9089], ["Ga", 0.6532, 0.119, 0.9355], ["O", 0.7972, 0.4979, 0.7123], ["O", 0.4761, 0.993, 0.6156], ["Ga", 0.8427, 0.7358, 0.8889], ["O", 0.5288, 0.6685, 0.9116], ["O", 0.508, 0.0047, 0.9652], ["O", 0.6848, 0.8201, 0.9651], ["Ga", 0.9973, 0.1318, 0.6971], ["Ga", 0.4676, 0.0917, 0.8897], ["Ga", 0.6782, 0.6252, 0.6386], ["O", 0.6541, 0.8586, 0.6153], ["O", 0.9472, 0.6882, 0.8053], ["Ga", 0.309, 0.1438, 0.7047], ["O", 0.8327, 0.6613, 0.9696], ["Ga", 0.6036, 0.3918, 0.6978], ["O", 0.8165, 0.1592, 0.9113], ["O", 0.1454, 0.5201, 0.6698], ["O", 0.7702, 0.4342, 0.8259], ["Ga", 0.3379, 0.8539, 0.9401], ["O", 0.3013, 0.0815, 0.8794], ["O", 0.3223, 0.6665, 0.6154], ["O", 0.3504, 0.1839, 0.9645], ["O", 0.3894, 0.5694, 0.706], ["O", 0.621, 0.9298, 0.7649], ["O", 0.9619, 0.4726, 0.7648], ["Zr", 1.0, 0.1669, 0.8194], ["O", 0.1674, 0.1897, 0.7176], ["Ga", 0.5157, 0.6717, 0.9487], ["O", 0.1901, 0.2521, 0.8472], ["Ga", 0.5807, 0.6781, 0.6874], ["O", 0.1926, 0.8397, 0.9649], ["Ga", 0.818, 0.3177, 0.6322], ["O", 0.3823, 0.5485, 0.8619], ["O", 0.1672, 0.844, 0.6168], ["Ga", 0.4756, 0.3137, 0.939], ["Zr", 0.9678, 0.4528, 0.6992], ["O", 0.5139, 0.5234, 0.6166], ["O", 0.9907, 0.2927, 0.7143], ["O", 0.915, 0.1788, 0.7766], ["O", 0.7454, 0.7947, 0.6617], ["Ga", 0.2961, 0.9881, 0.6407], ["Ga", 0.7475, 0.8808, 0.7468], ["O", 0.5714, 0.8365, 0.8387], ["Ga", 0.6046, 0.6116, 0.7834], ["O", 0.8327, 0.3517, 0.6691], ["Ga", 0.8016, 0.9762, 0.6432], ["O", 0.6029, 0.5229, 0.6731], ["O", 0.6606, 0.0085, 0.6644], ["O", 0.8287, 0.163, 0.616], ["O", 0.5015, 0.2005, 0.6869], ["O", 0.1438, 0.4162, 0.8107], ["O", 0.0374, 0.0242, 0.8009], ["O", 0.4989, 0.5363, 0.8162], ["O", 0.6752, 0.3658, 0.965], ["O", 0.5028, 0.4998, 0.9643], ["Ga", 0.8657, 0.6203, 0.8392], ["O", 0.1822, 0.4831, 0.9106], ["Ga", 0.7268, 0.1398, 0.7636], ["Ga", 0.0492, 0.639, 0.9028], ["Zr", 0.0203, 0.3338, 0.9321], ["O", 0.1436, 0.3334, 0.9648], ["O", 0.8416, 0.8786, 0.91], ["O", 0.9927, 0.494, 0.9663]]}, "structure_after_r2scan": {"lattice_angstrom": [[9.228, 5.328, 0.0], [-9.228, 5.328, 0.0], [0.0, 0.0, 47.167]], "sites_fractional": [["Si", 0.9987, 0.4974, 0.58], ["Si", 0.1642, 0.8332, 0.5821], ["Si", 0.9943, 0.9963, 0.5808], ["Si", 0.1662, 0.3299, 0.581], ["Si", 0.3311, 0.6665, 0.5803], ["Si", 0.3289, 0.1636, 0.5809], ["Si", 0.5021, 0.5039, 0.5826], ["Si", 0.6633, 0.8356, 0.5805], ["Si", 0.4948, 0.9989, 0.5808], ["Si", 0.6641, 0.3319, 0.5812], ["Si", 0.8318, 0.6652, 0.5817], ["Si", 0.831, 0.1632, 0.5807], ["C", 0.164, 0.6659, 0.5679], ["C", 0.3307, 0.9994, 0.5674], ["C", 0.1631, 0.164, 0.5679], ["C", 0.3321, 0.4987, 0.5684], ["C", 0.4965, 0.8328, 0.5675], ["C", 0.4972, 0.3332, 0.5689], ["C", 0.6665, 0.6691, 0.568], ["C", 0.8308, 0.9986, 0.5673], ["C", 0.6643, 0.1645, 0.5679], ["C", 0.8323, 0.4986, 0.5678], ["C", 0.998, 0.832, 0.5682], ["C", 0.9993, 0.3305, 0.5677], ["Si", 0.1659, 0.6667, 0.5277], ["Si", 0.3329, 0.9999, 0.5277], ["Si", 0.166, 0.1662, 0.5277], ["Si", 0.3332, 0.4995, 0.528], ["Si", 0.4993, 0.8331, 0.5275], ["Si", 0.4995, 0.3333, 0.5283], ["Si", 0.6668, 0.6672, 0.528], ["Si", 0.8329, 0.9996, 0.5274], ["Si", 0.666, 0.1661, 0.5278], ["Si", 0.8333, 0.4999, 0.5278], ["Si", 0.9996, 0.833, 0.528], ["Si", 0.9999, 0.3326, 0.5276], ["C", 0.1667, 0.5, 0.5144], ["C", 0.3333, 0.8333, 0.5144], ["C", 0.1667, 1.0, 0.5144], ["C", 0.3333, 0.3333, 0.5144], ["C", 0.5, 0.6667, 0.5144], ["C", 0.5, 0.1667, 0.5144], ["C", 0.6667, 0.5, 0.5144], ["C", 0.8333, 0.8333, 0.5144], ["C", 0.6667, 1.0, 0.5144], ["C", 0.8333, 0.3333, 0.5144], ["C", 0.0, 0.6667, 0.5144], ["C", 0.0, 0.1667, 0.5144], ["Si", 0.1667, 0.5, 0.4742], ["Si", 0.3333, 0.8333, 0.4742], ["Si", 0.1667, 1.0, 0.4742], ["Si", 0.3333, 0.3333, 0.4742], ["Si", 0.5, 0.6667, 0.4742], ["Si", 0.5, 0.1667, 0.4742], ["Si", 0.6667, 0.5, 0.4742], ["Si", 0.8333, 0.8333, 0.4742], ["Si", 0.6667, 1.0, 0.4742], ["Si", 0.8333, 0.3333, 0.4742], ["Si", 0.0, 0.6667, 0.4742], ["Si", 0.0, 0.1667, 0.4742], ["C", 0.1667, 0.6667, 0.4609], ["C", 0.3333, 0.0, 0.4609], ["C", 0.1667, 0.1667, 0.4609], ["C", 0.3333, 0.5, 0.4609], ["C", 0.5, 0.8333, 0.4609], ["C", 0.5, 0.3333, 0.4609], ["C", 0.6667, 0.6667, 0.4609], ["C", 0.8333, 0.0, 0.4609], ["C", 0.6667, 0.1667, 0.4609], ["C", 0.8333, 0.5, 0.4609], ["C", 0.0, 0.8333, 0.4609], ["C", 0.0, 0.3333, 0.4609], ["Si", 0.1667, 0.6667, 0.4208], ["Si", 0.3333, 0.0, 0.4208], ["Si", 0.1667, 0.1667, 0.4208], ["Si", 0.3333, 0.5, 0.4208], ["Si", 0.5, 0.8333, 0.4208], ["Si", 0.5, 0.3333, 0.4208], ["Si", 0.6667, 0.6667, 0.4208], ["Si", 0.8333, 0.0, 0.4208], ["Si", 0.6667, 0.1667, 0.4208], ["Si", 0.8333, 0.5, 0.4208], ["Si", 0.0, 0.8333, 0.4208], ["Si", 0.0, 0.3333, 0.4208], ["C", 1.0, 0.5, 0.4076], ["C", 0.1667, 0.8333, 0.4076], ["C", 0.0, 0.0, 0.4076], ["C", 0.1667, 0.3333, 0.4076], ["C", 0.3333, 0.6667, 0.4076], ["C", 0.3333, 0.1667, 0.4076], ["C", 0.5, 0.5, 0.4076], ["C", 0.6667, 0.8333, 0.4076], ["C", 0.5, 1.0, 0.4076], ["C", 0.6667, 0.3333, 0.4076], ["C", 0.8333, 0.6667, 0.4076], ["C", 0.8333, 0.1667, 0.4076], ["Si", 1.0, 0.5, 0.3675], ["Si", 0.1667, 0.8333, 0.3675], ["Si", 0.0, 0.0, 0.3675], ["Si", 0.1667, 0.3333, 0.3675], ["Si", 0.3333, 0.6667, 0.3675], ["Si", 0.3333, 0.1667, 0.3675], ["Si", 0.5, 0.5, 0.3675], ["Si", 0.6667, 0.8333, 0.3675], ["Si", 0.5, 1.0, 0.3675], ["Si", 0.6667, 0.3333, 0.3675], ["Si", 0.8333, 0.6667, 0.3675], ["Si", 0.8333, 0.1667, 0.3675], ["C", 0.1667, 0.6667, 0.3541], ["C", 0.3333, 0.0, 0.3541], ["C", 0.1667, 0.1667, 0.3541], ["C", 0.3333, 0.5, 0.3541], ["C", 0.5, 0.8333, 0.3541], ["C", 0.5, 0.3333, 0.3541], ["C", 0.6667, 0.6667, 0.3541], ["C", 0.8333, 0.0, 0.3541], ["C", 0.6667, 0.1667, 0.3541], ["C", 0.8333, 0.5, 0.3541], ["C", 0.0, 0.8333, 0.3541], ["C", 0.0, 0.3333, 0.3541], ["H", 0.1667, 0.6667, 0.3314], ["H", 0.3333, 0.0, 0.3314], ["H", 0.1667, 0.1667, 0.3314], ["H", 0.3333, 0.5, 0.3314], ["H", 0.5, 0.8333, 0.3314], ["H", 0.5, 0.3333, 0.3314], ["H", 0.6667, 0.6667, 0.3314], ["H", 0.8333, 0.0, 0.3314], ["H", 0.6667, 0.1667, 0.3314], ["H", 0.8333, 0.5, 0.3314], ["H", 0.0, 0.8333, 0.3314], ["H", 0.0, 0.3333, 0.3314], ["Si", 0.0037, 0.5, 0.0009], ["Si", 0.174, 0.837, 0.9993], ["Si", 0.0026, 0.9987, 0.9987], ["Si", 0.1655, 0.333, 0.9987], ["Si", 0.3377, 0.6709, 0.9995], ["Si", 0.3383, 0.1691, 0.9984], ["Si", 0.503, 0.4985, 0.0002], ["Si", 0.6751, 0.8341, 0.0003], ["Si", 0.5043, 0.0027, 0.9999], ["Si", 0.6701, 0.3401, 0.0004], ["Si", 0.8409, 0.6676, 0.0042], ["Si", 0.8334, 0.1706, 0.9983], ["C", 0.1709, 0.668, 0.0129], ["C", 0.3385, 0.0034, 0.0131], ["C", 0.1694, 0.1675, 0.0116], ["C", 0.3354, 0.5014, 0.0118], ["C", 0.5061, 0.8352, 0.0127], ["C", 0.5023, 0.3346, 0.0134], ["C", 0.6694, 0.6662, 0.014], ["C", 0.8367, 0.0041, 0.0121], ["C", 0.6691, 0.1708, 0.0124], ["C", 0.8375, 0.4992, 0.0149], ["C", 0.0071, 0.8373, 0.0141], ["C", 0.0008, 0.3322, 0.0133], ["Si", 0.1676, 0.6669, 0.0531], ["Si", 0.3341, 0.0008, 0.053], ["Si", 0.1669, 0.1664, 0.0524], ["Si", 0.3332, 0.5, 0.0528], ["Si", 0.501, 0.8336, 0.0531], ["Si", 0.5001, 0.3332, 0.0534], ["Si", 0.6663, 0.6664, 0.0538], ["Si", 0.834, 0.0012, 0.0528], ["Si", 0.667, 0.1675, 0.053], ["Si", 0.8339, 0.499, 0.0542], ["Si", 0.0023, 0.8349, 0.0536], ["Si", 0.9997, 0.3324, 0.0532], ["C", 0.1667, 0.5, 0.0666], ["C", 0.3333, 0.8333, 0.0666], ["C", 0.1667, 1.0, 0.0666], ["C", 0.3333, 0.3333, 0.0666], ["C", 0.5, 0.6667, 0.0666], ["C", 0.5, 0.1667, 0.0666], ["C", 0.6667, 0.5, 0.0666], ["C", 0.8333, 0.8333, 0.0666], ["C", 0.6667, 1.0, 0.0666], ["C", 0.8333, 0.3333, 0.0666], ["C", 0.0, 0.6667, 0.0666], ["C", 0.0, 0.1667, 0.0666], ["Si", 0.1667, 0.5, 0.1068], ["Si", 0.3333, 0.8333, 0.1068], ["Si", 0.1667, 1.0, 0.1068], ["Si", 0.3333, 0.3333, 0.1068], ["Si", 0.5, 0.6667, 0.1068], ["Si", 0.5, 0.1667, 0.1068], ["Si", 0.6667, 0.5, 0.1068], ["Si", 0.8333, 0.8333, 0.1068], ["Si", 0.6667, 1.0, 0.1068], ["Si", 0.8333, 0.3333, 0.1068], ["Si", 0.0, 0.6667, 0.1068], ["Si", 0.0, 0.1667, 0.1068], ["C", 0.1667, 0.6667, 0.1201], ["C", 0.3333, 0.0, 0.1201], ["C", 0.1667, 0.1667, 0.1201], ["C", 0.3333, 0.5, 0.1201], ["C", 0.5, 0.8333, 0.1201], ["C", 0.5, 0.3333, 0.1201], ["C", 0.6667, 0.6667, 0.1201], ["C", 0.8333, 0.0, 0.1201], ["C", 0.6667, 0.1667, 0.1201], ["C", 0.8333, 0.5, 0.1201], ["C", 0.0, 0.8333, 0.1201], ["C", 0.0, 0.3333, 0.1201], ["Si", 0.1667, 0.6667, 0.1602], ["Si", 0.3333, 0.0, 0.1602], ["Si", 0.1667, 0.1667, 0.1602], ["Si", 0.3333, 0.5, 0.1602], ["Si", 0.5, 0.8333, 0.1602], ["Si", 0.5, 0.3333, 0.1602], ["Si", 0.6667, 0.6667, 0.1602], ["Si", 0.8333, 0.0, 0.1602], ["Si", 0.6667, 0.1667, 0.1602], ["Si", 0.8333, 0.5, 0.1602], ["Si", 0.0, 0.8333, 0.1602], ["Si", 0.0, 0.3333, 0.1602], ["C", 1.0, 0.5, 0.1734], ["C", 0.1667, 0.8333, 0.1734], ["C", 0.0, 0.0, 0.1734], ["C", 0.1667, 0.3333, 0.1734], ["C", 0.3333, 0.6667, 0.1734], ["C", 0.3333, 0.1667, 0.1734], ["C", 0.5, 0.5, 0.1734], ["C", 0.6667, 0.8333, 0.1734], ["C", 0.5, 1.0, 0.1734], ["C", 0.6667, 0.3333, 0.1734], ["C", 0.8333, 0.6667, 0.1734], ["C", 0.8333, 0.1667, 0.1734], ["Si", 1.0, 0.5, 0.2135], ["Si", 0.1667, 0.8333, 0.2135], ["Si", 0.0, 0.0, 0.2135], ["Si", 0.1667, 0.3333, 0.2135], ["Si", 0.3333, 0.6667, 0.2135], ["Si", 0.3333, 0.1667, 0.2135], ["Si", 0.5, 0.5, 0.2135], ["Si", 0.6667, 0.8333, 0.2135], ["Si", 0.5, 1.0, 0.2135], ["Si", 0.6667, 0.3333, 0.2135], ["Si", 0.8333, 0.6667, 0.2135], ["Si", 0.8333, 0.1667, 0.2135], ["C", 0.1667, 0.6667, 0.2269], ["C", 0.3333, 0.0, 0.2269], ["C", 0.1667, 0.1667, 0.2269], ["C", 0.3333, 0.5, 0.2269], ["C", 0.5, 0.8333, 0.2269], ["C", 0.5, 0.3333, 0.2269], ["C", 0.6667, 0.6667, 0.2269], ["C", 0.8333, 0.0, 0.2269], ["C", 0.6667, 0.1667, 0.2269], ["C", 0.8333, 0.5, 0.2269], ["C", 0.0, 0.8333, 0.2269], ["C", 0.0, 0.3333, 0.2269], ["H", 0.1667, 0.6667, 0.2496], ["H", 0.3333, 0.0, 0.2496], ["H", 0.1667, 0.1667, 0.2496], ["H", 0.3333, 0.5, 0.2496], ["H", 0.5, 0.8333, 0.2496], ["H", 0.5, 0.3333, 0.2496], ["H", 0.6667, 0.6667, 0.2496], ["H", 0.8333, 0.0, 0.2496], ["H", 0.6667, 0.1667, 0.2496], ["H", 0.8333, 0.5, 0.2496], ["H", 0.0, 0.8333, 0.2496], ["H", 0.0, 0.3333, 0.2496], ["O", 0.4656, 0.7033, 0.6642], ["O", 0.8223, 0.625, 0.9224], ["O", 0.3701, 0.8874, 0.6651], ["Ga", 0.8008, 0.4148, 0.7825], ["O", 0.7867, 0.7865, 0.7792], ["Ga", 0.1974, 0.8096, 0.7357], ["O", 0.3946, 0.3617, 0.909], ["O", 0.6723, 0.3307, 0.6156], ["O", 0.3175, 0.9944, 0.7232], ["O", 0.2658, 0.6992, 0.7619], ["Ga", 0.1457, 0.1351, 0.6377], ["O", 0.9333, 0.0491, 0.732], ["O", 0.9876, 0.9795, 0.9644], ["O", 0.0937, 0.1933, 0.9077], ["O", 0.9897, 0.1174, 0.6621], ["Ga", 0.9848, 0.2407, 0.7502], ["O", 0.9065, 0.0326, 0.8582], ["O", 0.1709, 0.3287, 0.6174], ["O", 0.3583, 0.688, 0.9636], ["O", 0.9849, 0.6412, 0.8715], ["O", 0.7218, 0.734, 0.7228], ["O", 0.7639, 0.6702, 0.8562], ["O", 0.8301, 0.66, 0.616], ["Ga", 0.3441, 0.4115, 0.7311], ["O", 0.8235, 0.1804, 0.9625], ["O", 0.8356, 0.1905, 0.8335], ["O", 0.4877, 0.9544, 0.9132], ["Ga", 0.5957, 0.6779, 0.8487], ["Ga", 0.6916, 0.2349, 0.829], ["Ga", 0.8651, 0.8077, 0.9468], ["Ga", 0.3633, 0.5183, 0.9], ["Ga", 0.1792, 0.5002, 0.6317], ["O", 0.3058, 0.1447, 0.6158], ["Ga", 0.3156, 0.6953, 0.687], ["O", 0.5761, 0.2279, 0.9187], ["Ga", 0.8306, 0.6489, 0.7363], ["O", 0.4583, 0.5735, 0.7631], ["O", 0.5939, 0.114, 0.8589], ["Ga", 0.9196, 0.0444, 0.8972], ["Ga", 0.2511, 0.2118, 0.8866], ["O", 0.9193, 0.4292, 0.9162], ["O", 0.017, 0.788, 0.7499], ["O", 0.6528, 0.2131, 0.7895], ["O", 0.144, 0.6716, 0.708], ["Zr", 0.5542, 0.0369, 0.6963], ["Ga", 0.7187, 0.0278, 0.8569], ["Ga", 0.5046, 0.8564, 0.6395], ["Ga", 0.8493, 0.5035, 0.9463], ["Ga", 0.1613, 0.51, 0.7765], ["O", 0.4489, 0.8381, 0.7148], ["Ga", 0.4421, 0.7237, 0.7455], ["O", 0.68, 0.133, 0.7296], ["O", 0.9842, 0.0037, 0.6159], ["O", 0.7254, 0.5213, 0.767], ["Ga", 0.9821, 0.8445, 0.7877], ["O", 0.2265, 0.0614, 0.665], ["O", 0.1821, 0.371, 0.755], ["Ga", 0.3245, 0.4401, 0.8308], ["O", 0.0024, 0.4779, 0.6156], ["O", 0.4735, 0.3466, 0.7257], ["O", 0.2042, 0.7625, 0.9117], ["Ga", 0.6482, 0.101, 0.9351], ["O", 0.8115, 0.5047, 0.7121], ["O", 0.4767, 0.988, 0.6159], ["Ga", 0.8735, 0.7119, 0.8892], ["O", 0.522, 0.6771, 0.9124], ["O", 0.5095, 0.9985, 0.9649], ["O", 0.6859, 0.8156, 0.9645], ["Ga", 0.0246, 0.1526, 0.6991], ["Ga", 0.4665, 0.086, 0.8907], ["Ga", 0.6784, 0.6221, 0.6385], ["O", 0.6589, 0.8584, 0.6155], ["O", 0.9939, 0.7081, 0.8075], ["Ga", 0.3226, 0.1413, 0.701], ["O", 0.8542, 0.663, 0.9701], ["Ga", 0.6147, 0.3941, 0.6984], ["O", 0.8061, 0.12, 0.9095], ["O", 0.1561, 0.5225, 0.6687], ["O", 0.7798, 0.4308, 0.8224], ["Ga", 0.33, 0.8441, 0.941], ["O", 0.305, 0.0819, 0.8792], ["O", 0.3276, 0.6667, 0.6155], ["O", 0.3546, 0.183, 0.9642], ["O", 0.399, 0.5859, 0.712], ["O", 0.6116, 0.8886, 0.7624], ["O", 0.9637, 0.4299, 0.7659], ["Zr", 0.0131, 0.1642, 0.8225], ["O", 0.2167, 0.2352, 0.7078], ["Ga", 0.5133, 0.6676, 0.9497], ["O", 0.2072, 0.2596, 0.8483], ["Ga", 0.5951, 0.6824, 0.6884], ["O", 0.1918, 0.8415, 0.9654], ["Ga", 0.8203, 0.3185, 0.6309], ["O", 0.4064, 0.5552, 0.8619], ["O", 0.1668, 0.8372, 0.6163], ["Ga", 0.4903, 0.3171, 0.9408], ["Zr", 0.9772, 0.4648, 0.6961], ["O", 0.5143, 0.5215, 0.6167], ["O", 0.9845, 0.297, 0.7125], ["O", 0.8724, 0.1379, 0.7801], ["O", 0.7526, 0.7933, 0.6615], ["Ga", 0.3041, 0.9782, 0.6388], ["Ga", 0.7769, 0.8921, 0.748], ["O", 0.608, 0.8488, 0.8442], ["Ga", 0.6153, 0.5992, 0.7825], ["O", 0.8356, 0.3564, 0.6677], ["Ga", 0.813, 0.9769, 0.6435], ["O", 0.6067, 0.5228, 0.6738], ["O", 0.6672, 0.005, 0.6645], ["O", 0.8317, 0.1628, 0.616], ["O", 0.5156, 0.2028, 0.6858], ["O", 0.1659, 0.418, 0.8106], ["O", 0.046, 0.0255, 0.802], ["O", 0.5251, 0.5414, 0.8175], ["O", 0.6744, 0.3655, 0.965], ["O", 0.5039, 0.4982, 0.9644], ["Ga", 0.8897, 0.6135, 0.8376], ["O", 0.1742, 0.4748, 0.905], ["Ga", 0.6823, 0.0878, 0.7667], ["Ga", 0.0823, 0.5878, 0.8999], ["Zr", 0.011, 0.3102, 0.9332], ["O", 0.146, 0.3331, 0.9643], ["O", 0.892, 0.8718, 0.9086], ["O", 0.9931, 0.4881, 0.9662]]}, "definitions": "The barrier for holes is the channel's valence edge less the insulator's, and that for electrons is the insulator's conduction edge less the channel's. By our own rule, the glass's valence edge passes over one filled level for every 20 anions, which in oxides usually puts it 0.2 to 0.7 eV under the highest, and with nitrogen can put it further. Its conduction edge passes over up to as many empty levels that are spread over fewer than ten atoms.", "run_times": ["r²SCAN and HSE06 on the channel's crystal (8 atoms): 8 s on 16 vCPUs (Intel Xeon).", "melt, quench and vibrations of the glass with PET-MAD, 6 runs (120 atoms): 2,066 to 2,532 s each on 4 vCPUs (AMD EPYC).", "r²SCAN relaxation of the glass in the DFT code, 6 runs (120 atoms): 149 to 357 s each on 16 vCPUs (AMD EPYC, Intel Xeon).", "levels of the glass in the DFT code, once with HSE06 and twice with dielectric-dependent PBE0, 6 runs (120 atoms): 392 to 522 s each on 16 vCPUs (AMD EPYC).", "melt and quench of the insulator on the channel with PET-MAD, 10 runs (292 atoms): 1,098 to 2,072 s each on 16 vCPUs (AMD EPYC).", "r²SCAN relaxation of the stack in the DFT code, 10 runs (388 atoms): 188 to 617 s each on 16 vCPUs (AMD EPYC, Intel Xeon)."]}